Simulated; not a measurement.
{"formula": "Ni2Pt", "space_group": "Pnma", "property": "magnetocrystalline anisotropy and orbital moments", "method": {"name": "r²SCAN with spin–orbit coupling, in the projected form, by second variation, summed by tetrahedra, without the spins' canting", "program": "dft", "known_error": "On 20 ferromagnetic metals in our tests, given their measured structures and orders, it had the measured easy direction for 16 and the anisotropy constant within a factor of two for 10, but another order can reverse its sign. r²SCAN has no unique form for spins that can tilt. On 60 random magnets with small cells, in the DFT code but with smearing, older PAW data and coarser k-meshes, the spin–orbit part in its multicollinear form, which we trust less, differed from the projected form's by a median of 21%, and had the other sign for 6."}, "notes": ["The anisotropy field is 2K/M, the magnetic hardness is √(K/μ₀M²), and the bound on the energy product is for a coercivity as large as that field.", "With so heavy an element, second variation can be a third off a self-consistent result.", "The anisotropy is for 0 K, and includes the dipolar energy. We haven't tested the orbital moments against measurements.", "An element's sites are numbered as they come in the structure.", "The remaining notes are on the crystal's structure and ground state.", "r²SCAN can give a metal moments that are too large, or that the real one lacks, and can choose the wrong order."], "structure": {"cell": {"a": 5.169, "b": 3.699, "c": 7.735}, "sites": [["Ni", "4c", 0.1139, 0.25, 0.2473], ["Ni", "4c", 0.1267, 0.25, 0.9173], ["Pt", "4c", 0.1376, 0.25, 0.5893]], "relaxed_in": "r²SCAN", "starting_structure": "a calculated one from the Alexandria database"}, "values": {"anisotropy_constant_MJ_per_m3": 1.4, "anisotropy_energy_meV_per_magnetic_atom": 0.16, "easy_axis": "a", "hard_axis": "b", "direction_is_clear_of_the_k_point_error": true, "anisotropy_field_T": 5.4, "magnetic_hardness_parameter": 2.03, "bound_on_the_energy_product_kJ_per_m3": 85, "spin_magnetisation_T": 0.65, "orbital_moments_μB": {"spins along a": {"Ni1": 0.018, "Ni2": 0.049, "Pt": 0.112}, "spins along c": {"Ni1": 0.032, "Ni2": 0.045, "Pt": 0.104}}}, "ground_state": {"method": "r²SCAN", "program": "dft", "energy_above_hull_meV_per_atom": 6, "magnetic_order": "ferromagnetic"}, "notes_on_the_results": {"notes": ["Spin–orbit coupling is added to the collinear state by second variation. In r²SCAN the spin moments within atomic spheres are Ni1 0.91, Ni2 0.96, Pt 0.37 μB. The magnetic atoms are taken to be those of Ni1 and Ni2.", "The easiest direction is a. Spins along c cost 0.162 meV per magnetic atom more, and along b, the hardest, 0.334. The barrier between the first two is K = 1.40 MJ/m³, to within about 0.25 from the k-points and how they are summed.", "In meV per magnetic atom, the energy along c less that along a is made of +0.165 from spin–orbit coupling in second variation with smearing, −0.002 from removing the smearing and +0.000 from the dipolar fields between the atoms (without a sample's shape). Half the change in each element's spin–orbit energy is Ni −0.122, Pt +0.278. That splits what two elements cause together equally between them, and would add up to the first part if second order were exact.", "Orbital moments are means over a site's atoms, projected on orthogonalised (Löwdin) atomic orbitals, in second variation, and positive where parallel to the atom's spin.", "The dipolar part is summed over the spin density of the run without spin–orbit coupling. It leaves out each atom's field on itself, taking an atom to be all the points that lie nearest to it.", "In its projected form, r²SCAN sees the spin density only along the direction that is being tested, so a tilt of the spins away from that direction has no exchange field. Symmetry lets the spins cant when they lie along some of these directions. The projected form leaves out the energy of that canting, which can exceed the whole anisotropy, and reverse its sign.", "The finest k-mesh has 6,912 points. The directions' energies are summed on it by tetrahedra, which have no smearing but converge more slowly with the k-mesh. The density, the spin and orbital moments and the elements' shares have a Gaussian smearing of 0.1 eV. The PAW data and the cutoff, of 627 eV, are the defaults of the DFT code."]}, "run_times": {"this_property": ["r²SCAN single point (12 atoms, 256 k-points, spin-polarised): 29 s on 8 vCPUs (Intel Xeon).", "NumPy and SciPy, dipolar sum over the spin density: 4 s on 8 vCPUs (Intel Xeon).", "r²SCAN single point with force-theorem magnetic anisotropy, continued from the converged state, 2 runs (12 atoms, 256 k-points, spin-polarised): 7.2 min (2,048-point k-mesh for the non-self-consistent bands) and 14 min (6,912-point k-mesh for the non-self-consistent bands) on 8 vCPUs (Intel Xeon).", "Together these used 2.8 vCPU-hours."]}}